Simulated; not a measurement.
{"pair": "Ar–Ta", "atomic_numbers": [18, 73], "series": ["Short-range repulsion between Ar and another atom", "Short-range repulsion between Ta and another atom"], "about": "The energy of two neutral atoms as they're pushed together, over that of the separate atoms in the same method. It sets how an ion scatters and slows in plasma etching, sputtering and implantation. Each value is that of the lowest electronic state found with the nuclei at rest. A real collision can be too fast to stay in that state, and can eject electrons, and in a solid the neighbours change the last few eV.", "method": "All-electron calculations in PySCF, spin-unrestricted, with scalar relativity (spin-free X2C), Gaussian nuclei, density fitting and no spin–orbit coupling. The basis is Dyall's uncontracted all-electron triple-zeta one, to which we added even-tempered diffuse functions, and d and f functions in its gaps. It has no counterpoise correction. Of the functionals, r²SCAN is the main one, and only ωB97M-V has a term for dispersion.", "search": "At each distance r²SCAN searched the spins and the numbers of filled σ, π, δ and φ orbitals, in the like double-zeta basis, with real orbitals and the symmetry C2v. It moved one electron at a time, tried the neighbouring distances' configurations and orbitals, and tried opposite spins on the two atoms. The other methods ranked up to twelve of its configurations within 2 eV of its lowest, in that basis. Its own lowest few and each of theirs were then run in the triple-zeta basis, where each method gives its lowest. They all start from r²SCAN's orbitals, so they can miss a state that it puts higher or lacks, as where Hartree–Fock would part the two spins further, or slide into another of the same symmetry. No solution's stability was tested, so one may be a saddle point, and too high. For each free atom, up to eight within 2 eV were run in every method. A d-block atom was also run from every high-spin filling of its s and d orbitals, and of their hybrids. Under about 100 eV, Hartree–Fock then made a like search of its own for the pair, and gives the lower of its two results. MP2 and CCSD(T) weren't run on that search's states.", "correlated_methods": "CCSD(T) is unrestricted MP2 in the triple-zeta basis, plus the difference between CCSD(T) and MP2 in the double-zeta one, without its highest empty orbitals. For the pair it's the lowest over the configurations that are lowest in r²SCAN, ωB97M-V or MP2. A run with an amplitude over 0.6 has broken down, and isn't counted, for the pair or for an atom. CCSD(T) also needs the same Hartree–Fock determinant in both bases. So under 100 eV it isn't given where a jump in the difference between their MP2 correlation energies suggests otherwise, as at about 0.2% of points. MP2 and CCSD(T) correlate the outer 35 of the 91 electrons, and are given only at distances where a gap still lies between those and the rest. In MP2 tests of four heavy pairs that freeze shallow shells, that raised the repulsion by up to 4% at 20 to 110 eV, and by up to 16% at a few eV.", "formulas": "ZBL, Kr–C and Molière aren't calculations of this pair. They're the general screened Coulomb formulas that simulators of sputtering and implantation use, with the last two on Firsov's screening length, as in SDTrimSP's manual (Mutzke et al., report IPP 2019-02).", "numerical_checks": "A sample of 89 pairs was searched again, about twice as widely. Atoms with open d shells are the hardest to search, and there is one such atom in 39 of those pairs, and two in 14. Of the sample's 1845 distances, the second search was over 0.05 eV lower at 5 (at worst by 0.08 eV, for Mg–La at 2.2 Å, or 4% of its energy of 2.11 eV), and the first at 4 (at worst by 0.12 eV, for Br–Zr at 2 Å, or 7.1% of its energy of -1.67 eV). At 24 test geometries of 12 pairs, a much finer grid, exact integrals on the same density, and dropping fewer nearly dependent functions each moved r²SCAN's repulsion by at most 0.004 eV, and at most 0.7%.", "lab_check": "This sort of pair hasn't been checked against measurements, which we have only for pairs of noble gases. Pairs of noble gases missed our check against 26 curves of 14 pairs, which were fitted to the scattering of fast beams between 1954 and 1974, and mostly come from one review (Leonas, Sov. Phys. Usp. 15, 266 (1973)). At the middles of those curves, from 0.4 to 78 eV, r²SCAN's closest approach is off by a mean 5.4% (the mark was 5%, the signed mean is +3.7% and the worst 13%), CCSD(T)'s by 5.4% and the ZBL formula's by 9.7%. In its changes between pairs, of a mean 0.61 Å, r²SCAN is off by 21% (the mark was a third), with the right sign in 219 of the 222 over 0.1 Å.", "doubts": ["All the methods lack spin–orbit coupling, which is strong in Ta. In rough tests of six pairs with W, Pt, Pb or Bi (smeared r²SCAN without spin, in the double-zeta basis), it raised the repulsion by 8 to 48% at 2 to 5 eV, and moved it by up to 5% near 35 eV, and by at most 0.6% over 200 eV. So the last few eV are probably too low, and the free atom's spin needn't be the real one's."], "free_atoms_in_r²SCAN": {"Ar": {"spin": 0, "highest_filled_level_eV": -10.71}, "Ta": {"spin": 3, "highest_filled_level_eV": -4.72}}, "energies_eV": [{"distance_Å": 0.3, "r²SCAN": 7625.2, "LDA": 7609.7, "PBE0": 7622.4, "ωB97M-V": 7626.7, "Hartree–Fock": 7629.7, "ZBL": 8307.4, "Kr–C": 7789.9, "Molière": 8240.7}, {"distance_Å": 0.35, "r²SCAN": 5090.8, "LDA": 5077.7, "PBE0": 5088.4, "ωB97M-V": 5092.4, "Hartree–Fock": 5093.9, "ZBL": 5583.5, "Kr–C": 5223.0, "Molière": 5776.4}, {"distance_Å": 0.4, "r²SCAN": 3516.0, "LDA": 3504.3, "PBE0": 3514.0, "ωB97M-V": 3517.4, "Hartree–Fock": 3519.2, "MP2": 3518.3, "ZBL": 3883.0, "Kr–C": 3615.4, "Molière": 4176.3}, {"distance_Å": 0.45, "r²SCAN": 2469.2, "LDA": 2459.3, "PBE0": 2467.6, "ωB97M-V": 2470.4, "Hartree–Fock": 2471.4, "MP2": 2468.9, "CCSD(T)": 2470.2, "ZBL": 2775.2, "Kr–C": 2567.8, "Molière": 3086.8}, {"distance_Å": 0.5, "r²SCAN": 1767.1, "LDA": 1758.8, "PBE0": 1766.0, "ωB97M-V": 1768.3, "Hartree–Fock": 1768.9, "MP2": 1765.4, "CCSD(T)": 1767.0, "ZBL": 2028.2, "Kr–C": 1863.1, "Molière": 2318.9}, {"distance_Å": 0.6, "r²SCAN": 970.3, "LDA": 964.3, "PBE0": 970.2, "ωB97M-V": 971.9, "Hartree–Fock": 973.4, "MP2": 968.3, "CCSD(T)": 970.4, "ZBL": 1141.3, "Kr–C": 1032.4, "Molière": 1354.3}, {"distance_Å": 0.7, "r²SCAN": 574.5, "LDA": 569.6, "PBE0": 574.8, "ωB97M-V": 576.2, "Hartree–Fock": 579.3, "MP2": 572.9, "CCSD(T)": 575.3, "ZBL": 676.8, "Kr–C": 603.1, "Molière": 816.4}, {"distance_Å": 0.8, "r²SCAN": 352.0, "LDA": 347.3, "PBE0": 352.4, "ωB97M-V": 353.6, "Hartree–Fock": 357.9, "MP2": 350.4, "CCSD(T)": 353.1, "ZBL": 417.3, "Kr–C": 366.2, "Molière": 503.0}, {"distance_Å": 0.9, "r²SCAN": 219.6, "LDA": 215.4, "PBE0": 220.1, "ωB97M-V": 221.3, "Hartree–Fock": 226.3, "MP2": 217.7, "CCSD(T)": 220.6, "ZBL": 265.2, "Kr–C": 228.9, "Molière": 314.9}, {"distance_Å": 1.0, "r²SCAN": 141.3, "LDA": 137.7, "PBE0": 141.9, "ωB97M-V": 143.1, "Hartree–Fock": 148.7, "MP2": 139.3, "CCSD(T)": 142.2, "ZBL": 172.8, "Kr–C": 146.2, "Molière": 199.7}, {"distance_Å": 1.1, "r²SCAN": 93.2, "LDA": 90.19, "PBE0": 93.76, "ωB97M-V": 94.75, "Hartree–Fock": 99.43, "MP2": 92.05, "CCSD(T)": 94.22, "ZBL": 115.1, "Kr–C": 94.87, "Molière": 127.9}, {"distance_Å": 1.2, "r²SCAN": 62.11, "LDA": 59.46, "PBE0": 62.55, "ωB97M-V": 63.45, "Hartree–Fock": 67.49, "MP2": 61.23, "CCSD(T)": 63.04, "ZBL": 78.14, "Kr–C": 62.35, "Molière": 82.61}, {"distance_Å": 1.3, "r²SCAN": 41.89, "LDA": 39.53, "PBE0": 42.1, "ωB97M-V": 42.89, "Hartree–Fock": 46.47, "MP2": 41.38, "CCSD(T)": 42.81, "ZBL": 53.97, "Kr–C": 41.38, "Molière": 53.73}, {"distance_Å": 1.4, "r²SCAN": 28.37, "LDA": 26.27, "PBE0": 28.52, "ωB97M-V": 29.24, "Hartree–Fock": 32.39, "MP2": 28.03, "CCSD(T)": 29.23, "ZBL": 37.88, "Kr–C": 27.68, "Molière": 35.15}, {"distance_Å": 1.5, "r²SCAN": 19.26, "LDA": 17.39, "PBE0": 19.36, "ωB97M-V": 19.99, "Hartree–Fock": 22.72, "MP2": 19.03, "CCSD(T)": 20.0, "ZBL": 26.98, "Kr–C": 18.63, "Molière": 23.12}, {"distance_Å": 1.6, "r²SCAN": 13.07, "LDA": 11.43, "PBE0": 13.14, "ωB97M-V": 13.67, "Hartree–Fock": 15.95, "MP2": 12.92, "CCSD(T)": 13.69, "ZBL": 19.47, "Kr–C": 12.61, "Molière": 15.27}, {"distance_Å": 1.8, "r²SCAN": 5.843, "LDA": 4.717, "PBE0": 5.932, "ωB97M-V": 6.343, "Hartree–Fock": 7.699, "MP2": 5.923, "CCSD(T)": 6.351, "ZBL": 10.51, "Kr–C": 5.846, "Molière": 6.738}, {"distance_Å": 2.0, "r²SCAN": 2.565, "LDA": 1.744, "PBE0": 2.635, "ωB97M-V": 2.894, "Hartree–Fock": 3.728, "MP2": 2.631, "CCSD(T)": 2.87, "ZBL": 5.897, "Kr–C": 2.747, "Molière": 3.011}, {"distance_Å": 2.2, "r²SCAN": 1.148, "LDA": 0.561, "PBE0": 1.221, "ωB97M-V": 1.37, "Hartree–Fock": 1.881, "MP2": 1.219, "CCSD(T)": 1.332, "ZBL": 3.414, "Kr–C": 1.305, "Molière": 1.359}, {"distance_Å": 2.4, "r²SCAN": 0.555, "LDA": 0.133, "PBE0": 0.629, "ωB97M-V": 0.708, "Hartree–Fock": 1.045, "MP2": 0.635, "CCSD(T)": 0.677, "ZBL": 2.025, "Kr–C": 0.625, "Molière": 0.618}, {"distance_Å": 2.6, "r²SCAN": 0.297, "LDA": -0.012, "PBE0": 0.366, "ωB97M-V": 0.404, "Hartree–Fock": 0.669, "MP2": 0.373, "CCSD(T)": 0.388, "ZBL": 1.223, "Kr–C": 0.301, "Molière": 0.283}, {"distance_Å": 2.8, "r²SCAN": 0.172, "LDA": -0.063, "PBE0": 0.228, "ωB97M-V": 0.241, "Hartree–Fock": 0.492, "MP2": 0.229, "CCSD(T)": 0.238, "ZBL": 0.749, "Kr–C": 0.146, "Molière": 0.131}, {"distance_Å": 3.0, "r²SCAN": 0.102, "LDA": -0.083, "PBE0": 0.143, "ωB97M-V": 0.139, "Hartree–Fock": 0.384, "MP2": 0.135, "CCSD(T)": 0.144, "ZBL": 0.464, "Kr–C": 0.071, "Molière": 0.061}, {"distance_Å": 3.25, "r²SCAN": 0.052, "LDA": -0.087, "PBE0": 0.075, "ωB97M-V": 0.06, "Hartree–Fock": 0.246, "MP2": 0.058, "CCSD(T)": 0.068, "ZBL": 0.258, "Kr–C": 0.029, "Molière": 0.023}, {"distance_Å": 3.5, "r²SCAN": 0.023, "LDA": -0.08, "PBE0": 0.034, "ωB97M-V": 0.016, "Hartree–Fock": 0.154, "MP2": 0.012, "CCSD(T)": 0.022, "ZBL": 0.145, "Kr–C": 0.012, "Molière": 0.009}], "closest_approach": {"about": "The turning point of a head-on collision with that energy in the centre-of-mass frame, by interpolating each method's energies.", "values": [{"energy_eV": 1, "distance_Å": {"r²SCAN": 2.236, "LDA": 2.101, "PBE0": 2.257, "ωB97M-V": 2.292, "Hartree–Fock": 2.418, "MP2": 2.257, "CCSD(T)": 2.281, "ZBL": 2.682, "Kr–C": 2.272, "Molière": 2.278}, "formulas'_errors_in_%_of_r²SCAN's_distance": {"ZBL": 19.9, "Kr–C": 1.6, "Molière": 1.8}, "of_the_methods_but_Hartree–Fock": {"spread_in_%_of_r²SCAN's_distance": 8.5, "against_ZBL": "all stop the atoms closer together"}}, {"energy_eV": 3, "distance_Å": {"r²SCAN": 1.962, "LDA": 1.894, "PBE0": 1.967, "ωB97M-V": 1.991, "Hartree–Fock": 2.062, "MP2": 1.967, "CCSD(T)": 1.989, "ZBL": 2.249, "Kr–C": 1.977, "Molière": 2.001}, "formulas'_errors_in_%_of_r²SCAN's_distance": {"ZBL": 14.6, "Kr–C": 0.8, "Molière": 2.0}, "of_the_methods_but_Hartree–Fock": {"spread_in_%_of_r²SCAN's_distance": 4.9, "against_ZBL": "all stop the atoms closer together"}}, {"energy_eV": 10, "distance_Å": {"r²SCAN": 1.667, "LDA": 1.631, "PBE0": 1.669, "ωB97M-V": 1.682, "Hartree–Fock": 1.728, "MP2": 1.666, "CCSD(T)": 1.682, "ZBL": 1.817, "Kr–C": 1.66, "Molière": 1.703}, "formulas'_errors_in_%_of_r²SCAN's_distance": {"ZBL": 9.0, "Kr–C": -0.4, "Molière": 2.2}, "of_the_methods_but_Hartree–Fock": {"spread_in_%_of_r²SCAN's_distance": 3.1, "against_ZBL": "all stop the atoms closer together"}}, {"energy_eV": 30, "distance_Å": {"r²SCAN": 1.386, "LDA": 1.368, "PBE0": 1.387, "ωB97M-V": 1.393, "Hartree–Fock": 1.421, "MP2": 1.383, "CCSD(T)": 1.393, "ZBL": 1.468, "Kr–C": 1.38, "Molière": 1.438}, "formulas'_errors_in_%_of_r²SCAN's_distance": {"ZBL": 6.0, "Kr–C": -0.4, "Molière": 3.8}, "of_the_methods_but_Hartree–Fock": {"spread_in_%_of_r²SCAN's_distance": 1.9, "against_ZBL": "all stop the atoms closer together"}}, {"energy_eV": 100, "distance_Å": {"r²SCAN": 1.083, "LDA": 1.075, "PBE0": 1.084, "ωB97M-V": 1.087, "Hartree–Fock": 1.099, "MP2": 1.08, "CCSD(T)": 1.085, "ZBL": 1.136, "Kr–C": 1.088, "Molière": 1.156}, "formulas'_errors_in_%_of_r²SCAN's_distance": {"ZBL": 4.9, "Kr–C": 0.4, "Molière": 6.8}, "of_the_methods_but_Hartree–Fock": {"spread_in_%_of_r²SCAN's_distance": 1.1, "against_ZBL": "all stop the atoms closer together"}}, {"energy_eV": 300, "distance_Å": {"r²SCAN": 0.833, "LDA": 0.83, "PBE0": 0.834, "ωB97M-V": 0.835, "Hartree–Fock": 0.838, "MP2": 0.832, "CCSD(T)": 0.834, "ZBL": 0.872, "Kr–C": 0.842, "Molière": 0.911}, "formulas'_errors_in_%_of_r²SCAN's_distance": {"ZBL": 4.7, "Kr–C": 1.0, "Molière": 9.3}, "of_the_methods_but_Hartree–Fock": {"spread_in_%_of_r²SCAN's_distance": 0.5, "against_ZBL": "all stop the atoms closer together"}}, {"energy_eV": 1000, "distance_Å": {"r²SCAN": 0.595, "LDA": 0.594, "PBE0": 0.595, "ωB97M-V": 0.595, "Hartree–Fock": 0.595, "MP2": 0.594, "CCSD(T)": 0.595, "ZBL": 0.624, "Kr–C": 0.606, "Molière": 0.659}, "formulas'_errors_in_%_of_r²SCAN's_distance": {"ZBL": 5.0, "Kr–C": 1.9, "Molière": 10.9}, "of_the_methods_but_Hartree–Fock": {"spread_in_%_of_r²SCAN's_distance": 0.2, "against_ZBL": "all stop the atoms closer together"}}, {"energy_eV": 3000, "distance_Å": {"r²SCAN": 0.4221, "LDA": 0.4216, "PBE0": 0.4221, "ωB97M-V": 0.4222, "Hartree–Fock": 0.4223, "MP2": 0.4221, "ZBL": 0.4381, "Kr–C": 0.4268, "Molière": 0.4549}, "formulas'_errors_in_%_of_r²SCAN's_distance": {"ZBL": 3.8, "Kr–C": 1.1, "Molière": 7.8}, "of_the_methods_but_Hartree–Fock": {"spread_in_%_of_r²SCAN's_distance": 0.1, "against_ZBL": "all stop the atoms closer together"}}]}, "momentum_transfer_cross_section": {"about": "The classical scattering integral of 1 − cos θ over the impact area, at that energy in the centre-of-mass frame, by our own quadrature. A calculated curve counts only where it's positive, so the pair's attraction is left out. The nuclear stopping is the energy that the moving atom loses to one at rest, integrated over the impact area, and so is that area times half its loss in a head-on collision. It's for the elements' mean masses, and leaves out electronic stopping.", "values": [{"energy_eV": 100, "area_Å²": {"r²SCAN": 4.3, "LDA": 4.24, "PBE0": 4.31, "ωB97M-V": 4.34, "Hartree–Fock": 4.45, "MP2": 4.28, "CCSD(T)": 4.33, "ZBL": 4.73, "Kr–C": 4.3, "Molière": 4.79}, "formulas'_errors_in_%_of_r²SCAN's_area": {"ZBL": 9.9, "Kr–C": 0.0, "Molière": 11.4}, "nuclear_stopping": {"Ar on Ta": {"energy_in_the_laboratory_eV": 122, "eV_Å²": {"r²SCAN": 156.0, "ZBL": 171.0}}, "Ta on Ar": {"energy_in_the_laboratory_eV": 553, "eV_Å²": {"r²SCAN": 705.0, "ZBL": 775.0}}}}, {"energy_eV": 300, "area_Å²": {"r²SCAN": 2.61, "LDA": 2.59, "PBE0": 2.62, "ωB97M-V": 2.62, "Hartree–Fock": 2.66, "MP2": 2.6, "CCSD(T)": 2.62, "ZBL": 2.86, "Kr–C": 2.66, "Molière": 3.07}, "formulas'_errors_in_%_of_r²SCAN's_area": {"ZBL": 9.5, "Kr–C": 1.8, "Molière": 17.6}, "nuclear_stopping": {"Ar on Ta": {"energy_in_the_laboratory_eV": 366, "eV_Å²": {"r²SCAN": 284.0, "ZBL": 310.0}}, "Ta on Ar": {"energy_in_the_laboratory_eV": 1659, "eV_Å²": {"r²SCAN": 1280.0, "ZBL": 1410.0}}}}, {"energy_eV": 1000, "area_Å²": {"r²SCAN": 1.39, "LDA": 1.38, "PBE0": 1.39, "ωB97M-V": 1.39, "Hartree–Fock": 1.39, "MP2": 1.39, "CCSD(T)": 1.39, "ZBL": 1.52, "Kr–C": 1.43, "Molière": 1.7}, "formulas'_errors_in_%_of_r²SCAN's_area": {"ZBL": 9.7, "Kr–C": 3.0, "Molière": 22.1}, "nuclear_stopping": {"Ar on Ta": {"energy_in_the_laboratory_eV": 1221, "eV_Å²": {"r²SCAN": 503.0, "ZBL": 551.0}}, "Ta on Ar": {"energy_in_the_laboratory_eV": 5530, "eV_Å²": {"r²SCAN": 2280.0, "ZBL": 2500.0}}}}, {"energy_eV": 3000, "area_Å²": {"r²SCAN": 0.718, "LDA": 0.716, "PBE0": 0.718, "ωB97M-V": 0.718, "Hartree–Fock": 0.718, "MP2": 0.718, "ZBL": 0.784, "Kr–C": 0.742, "Molière": 0.865}, "formulas'_errors_in_%_of_r²SCAN's_area": {"ZBL": 9.1, "Kr–C": 3.3, "Molière": 20.5}, "nuclear_stopping": {"Ar on Ta": {"energy_in_the_laboratory_eV": 3662, "eV_Å²": {"r²SCAN": 779.0, "ZBL": 850.0}}, "Ta on Ar": {"energy_in_the_laboratory_eV": 16589, "eV_Å²": {"r²SCAN": 3530.0, "ZBL": 3850.0}}}}]}, "electronic_states": {"about": "In r²SCAN. The screening is the energy as a share of the bare nuclei's repulsion. The spin is the excess of electrons with one spin over those with the other, or 2S. Where S² is well over S(S + 1), the determinant mixes several spin states, and its spin needn't be the true ground state's. Other methods' spins are given where their lowest configuration's differs. A dipole is positive if the second atom's end is. The next configuration's energy is over the lowest's, and is given only where one that was run lies within 1 eV. It has to differ in its numbers of σ, π, δ or φ electrons, or of doubly filled orbitals.", "values": [{"distance_Å": 0.3, "screening": 0.121, "electrons": "33 σ, 38 π, 16 δ, 4 φ", "spin": 3, "S²": 3.76, "highest_filled_level_eV": -4.72, "dipole_D": -2.15, "starts_tried": 11}, {"distance_Å": 0.35, "screening": 0.0942, "electrons": "33 σ, 38 π, 16 δ, 4 φ", "spin": 3, "S²": 3.76, "highest_filled_level_eV": -4.69, "dipole_D": -3.27, "starts_tried": 13}, {"distance_Å": 0.4, "screening": 0.0743, "electrons": "34 σ, 37 π, 16 δ, 4 φ", "spin": 1, "S²": 0.78, "highest_filled_level_eV": -4.19, "dipole_D": -3.26, "spin_in_other_methods": {"Hartree–Fock": 3}, "next_configuration_eV": 0.0, "starts_tried": 13}, {"distance_Å": 0.45, "screening": 0.0587, "electrons": "34 σ, 37 π, 16 δ, 4 φ", "spin": 1, "S²": 0.77, "highest_filled_level_eV": -3.98, "dipole_D": -3.04, "spin_in_other_methods": {"Hartree–Fock": 3}, "next_configuration_eV": 0.28, "starts_tried": 11}, {"distance_Å": 0.5, "screening": 0.0467, "electrons": "34 σ, 37 π, 16 δ, 4 φ", "spin": 1, "S²": 0.77, "highest_filled_level_eV": -4.02, "dipole_D": -3.03, "spin_in_other_methods": {"Hartree–Fock": 3}, "next_configuration_eV": 0.1, "starts_tried": 11}, {"distance_Å": 0.6, "screening": 0.0308, "electrons": "33 σ, 38 π, 16 δ, 4 φ", "spin": 3, "S²": 3.75, "highest_filled_level_eV": -4.54, "dipole_D": -1.18, "spin_in_other_methods": {"LDA": 1}, "next_configuration_eV": 0.51, "starts_tried": 12}, {"distance_Å": 0.7, "screening": 0.0213, "electrons": "33 σ, 38 π, 16 δ, 4 φ", "spin": 3, "S²": 3.76, "highest_filled_level_eV": -4.72, "dipole_D": -0.6, "next_configuration_eV": 0.75, "starts_tried": 11}, {"distance_Å": 0.8, "screening": 0.0149, "electrons": "33 σ, 38 π, 16 δ, 4 φ", "spin": 3, "S²": 3.76, "highest_filled_level_eV": -4.58, "dipole_D": 0.27, "spin_in_other_methods": {"LDA": 1, "MP2": 1}, "next_configuration_eV": 0.17, "starts_tried": 13}, {"distance_Å": 0.9, "screening": 0.0104, "electrons": "34 σ, 37 π, 16 δ, 4 φ", "spin": 1, "S²": 0.76, "highest_filled_level_eV": -3.98, "dipole_D": 0.63, "spin_in_other_methods": {"Hartree–Fock": 3}, "next_configuration_eV": 0.64, "starts_tried": 16}, {"distance_Å": 1.0, "screening": 0.00747, "electrons": "35 σ, 36 π, 16 δ, 4 φ", "spin": 1, "S²": 0.75, "highest_filled_level_eV": -4.35, "dipole_D": -1.37, "spin_in_other_methods": {"Hartree–Fock": 3}, "next_configuration_eV": 0.66, "starts_tried": 18}, {"distance_Å": 1.1, "screening": 0.00542, "electrons": "36 σ, 36 π, 15 δ, 4 φ", "spin": 1, "S²": 0.75, "highest_filled_level_eV": -4.2, "dipole_D": -0.77, "spin_in_other_methods": {"Hartree–Fock": 5}, "next_configuration_eV": 0.81, "starts_tried": 17}, {"distance_Å": 1.2, "screening": 0.00394, "electrons": "36 σ, 36 π, 15 δ, 4 φ", "spin": 1, "S²": 0.75, "highest_filled_level_eV": -3.26, "dipole_D": -0.13, "spin_in_other_methods": {"Hartree–Fock": 3}, "next_configuration_eV": 0.2, "starts_tried": 19}, {"distance_Å": 1.3, "screening": 0.00288, "electrons": "36 σ, 37 π, 14 δ, 4 φ", "spin": 3, "S²": 3.76, "highest_filled_level_eV": -3.5, "dipole_D": -0.02, "next_configuration_eV": 0.27, "starts_tried": 18}, {"distance_Å": 1.4, "screening": 0.0021, "electrons": "36 σ, 37 π, 14 δ, 4 φ", "spin": 3, "S²": 3.76, "highest_filled_level_eV": -3.46, "dipole_D": -0.23, "next_configuration_eV": 0.55, "starts_tried": 15}, {"distance_Å": 1.5, "screening": 0.00153, "electrons": "36 σ, 37 π, 14 δ, 4 φ", "spin": 3, "S²": 3.77, "highest_filled_level_eV": -3.5, "dipole_D": -0.58, "next_configuration_eV": 0.28, "starts_tried": 26}, {"distance_Å": 1.6, "screening": 0.0011, "electrons": "36 σ, 37 π, 14 δ, 4 φ", "spin": 3, "S²": 3.77, "highest_filled_level_eV": -3.49, "dipole_D": -0.99, "spin_in_other_methods": {"Hartree–Fock": 5}, "next_configuration_eV": 0.08, "starts_tried": 21}, {"distance_Å": 1.8, "screening": 0.000556, "electrons": "36 σ, 38 π, 13 δ, 4 φ", "spin": 3, "S²": 3.79, "highest_filled_level_eV": -3.7, "dipole_D": -1.72, "spin_in_other_methods": {"Hartree–Fock": 5}, "next_configuration_eV": 0.1, "starts_tried": 22}, {"distance_Å": 2.0, "screening": 0.000271, "electrons": "36 σ, 38 π, 13 δ, 4 φ", "spin": 3, "S²": 3.78, "highest_filled_level_eV": -3.92, "dipole_D": -2.22, "spin_in_other_methods": {"Hartree–Fock": 5}, "next_configuration_eV": 0.03, "starts_tried": 22}, {"distance_Å": 2.2, "screening": 0.000133, "electrons": "35 σ, 38 π, 14 δ, 4 φ", "spin": 5, "S²": 8.76, "highest_filled_level_eV": -2.91, "dipole_D": -1.9, "spin_in_other_methods": {"LDA": 3, "PBE0": 3, "ωB97M-V": 3, "MP2": 3, "CCSD(T)": 3}, "next_configuration_eV": 0.0, "starts_tried": 22}, {"distance_Å": 2.4, "screening": 7.04e-05, "electrons": "36 σ, 38 π, 13 δ, 4 φ", "spin": 3, "S²": 3.79, "highest_filled_level_eV": -4.02, "dipole_D": -2.47, "spin_in_other_methods": {"Hartree–Fock": 5}, "next_configuration_eV": 0.01, "starts_tried": 22}, {"distance_Å": 2.6, "screening": 4.08e-05, "electrons": "36 σ, 38 π, 13 δ, 4 φ", "spin": 3, "S²": 3.79, "highest_filled_level_eV": -4.14, "dipole_D": -2.23, "spin_in_other_methods": {"Hartree–Fock": 5}, "next_configuration_eV": 0.05, "starts_tried": 22}, {"distance_Å": 2.8, "screening": 2.54e-05, "electrons": "36 σ, 38 π, 13 δ, 4 φ", "spin": 3, "S²": 3.8, "highest_filled_level_eV": -4.26, "dipole_D": -1.86, "spin_in_other_methods": {"Hartree–Fock": 5}, "next_configuration_eV": 0.11, "starts_tried": 22}, {"distance_Å": 3.0, "screening": 1.61e-05, "electrons": "36 σ, 38 π, 13 δ, 4 φ", "spin": 3, "S²": 3.8, "highest_filled_level_eV": -4.37, "dipole_D": -1.46, "next_configuration_eV": 0.16, "starts_tried": 25}, {"distance_Å": 3.25, "screening": 8.85e-06, "electrons": "36 σ, 38 π, 13 δ, 4 φ", "spin": 3, "S²": 3.8, "highest_filled_level_eV": -4.49, "dipole_D": -1.02, "next_configuration_eV": 0.09, "starts_tried": 21}, {"distance_Å": 3.5, "screening": 4.3e-06, "electrons": "36 σ, 38 π, 13 δ, 4 φ", "spin": 3, "S²": 3.79, "highest_filled_level_eV": -4.57, "dipole_D": -0.68, "next_configuration_eV": 0.05, "starts_tried": 21}]}, "convergence_with_the_basis": [{"distance_Å": 0.4, "r²SCAN_eV": {"double_zeta": 3550.3, "triple_zeta": 3516.0, "quadruple_zeta": 3511.6}, "triple_over_quadruple_in_%": 0.1}, {"distance_Å": 0.8, "r²SCAN_eV": {"double_zeta": 360.1, "triple_zeta": 352.0, "quadruple_zeta": 350.7}, "triple_over_quadruple_in_%": 0.4}, {"distance_Å": 1.4, "r²SCAN_eV": {"double_zeta": 29.27, "triple_zeta": 28.37, "quadruple_zeta": 28.15}, "triple_over_quadruple_in_%": 0.8}, {"distance_Å": 2.0, "r²SCAN_eV": {"double_zeta": 2.682, "triple_zeta": 2.565, "quadruple_zeta": 2.545}, "triple_over_quadruple_in_%": 0.8}], "against_VASP": {"about": "How close VASP's PAW files can come. These are other runs than those above: r²SCAN without spin and with Fermi smearing of 0.3 eV, for the pair and its atoms, so that both codes treat spin and occupations alike. The values are free energies. VASP had its PBE-made files, a cubic box of 11 Å and the stated cutoff. Its error is against PySCF with all electrons, and includes those of its frozen cores, its overlapping spheres, its cutoff and its box, and that of PySCF's basis. The box's reached 3.5% in tests with Cs, at 3 eV. VASP's error is given as a percentage only where the all-electron repulsion is over 3 eV. A null is a run that didn't converge or finish, as VASP's may not where its spheres overlap far.", "values": [{"distance_Å": 1.0, "all_electrons_eV": 140.4, "VASP_eV": {"Ar and Ta at 400 eV": 91.42, "Ar and Ta_pv at 400 eV": 123.1, "Ar_GW and Ta_sv_GW at 900 eV": 144.9}, "error_in_%": {"Ar and Ta at 400 eV": -34.9, "Ar and Ta_pv at 400 eV": -12.3, "Ar_GW and Ta_sv_GW at 900 eV": 3.2}}, {"distance_Å": 1.1, "all_electrons_eV": 92.09, "VASP_eV": {"Ar and Ta at 400 eV": 71.31, "Ar and Ta_pv at 400 eV": 89.68, "Ar_GW and Ta_sv_GW at 900 eV": 97.27}, "error_in_%": {"Ar and Ta at 400 eV": -22.6, "Ar and Ta_pv at 400 eV": -2.6, "Ar_GW and Ta_sv_GW at 900 eV": 5.6}}, {"distance_Å": 1.2, "all_electrons_eV": 60.93, "VASP_eV": {"Ar and Ta at 400 eV": 54.43, "Ar and Ta_pv at 400 eV": 63.46, "Ar_GW and Ta_sv_GW at 900 eV": 64.79}, "error_in_%": {"Ar and Ta at 400 eV": -10.7, "Ar and Ta_pv at 400 eV": 4.2, "Ar_GW and Ta_sv_GW at 900 eV": 6.3}}, {"distance_Å": 1.3, "all_electrons_eV": 40.82, "VASP_eV": {"Ar and Ta at 400 eV": 39.83, "Ar and Ta_pv at 400 eV": 43.63, "Ar_GW and Ta_sv_GW at 900 eV": 43.13}, "error_in_%": {"Ar and Ta at 400 eV": -2.4, "Ar and Ta_pv at 400 eV": 6.9, "Ar_GW and Ta_sv_GW at 900 eV": 5.7}}, {"distance_Å": 1.4, "all_electrons_eV": 27.46, "VASP_eV": {"Ar and Ta at 400 eV": 27.89, "Ar and Ta_pv at 400 eV": 29.29, "Ar_GW and Ta_sv_GW at 900 eV": 28.65}, "error_in_%": {"Ar and Ta at 400 eV": 1.6, "Ar and Ta_pv at 400 eV": 6.7, "Ar_GW and Ta_sv_GW at 900 eV": 4.3}}, {"distance_Å": 1.5, "all_electrons_eV": 18.44, "VASP_eV": {"Ar and Ta at 400 eV": 18.97, "Ar and Ta_pv at 400 eV": 19.38, "Ar_GW and Ta_sv_GW at 900 eV": 19.01}, "error_in_%": {"Ar and Ta at 400 eV": 2.9, "Ar and Ta_pv at 400 eV": 5.1, "Ar_GW and Ta_sv_GW at 900 eV": 3.1}}, {"distance_Å": 1.6, "all_electrons_eV": 12.31, "VASP_eV": {"Ar and Ta at 400 eV": 12.72, "Ar and Ta_pv at 400 eV": 12.76, "Ar_GW and Ta_sv_GW at 900 eV": 12.59}, "error_in_%": {"Ar and Ta at 400 eV": 3.3, "Ar and Ta_pv at 400 eV": 3.6, "Ar_GW and Ta_sv_GW at 900 eV": 2.3}}, {"distance_Å": 1.8, "all_electrons_eV": 5.391, "VASP_eV": {"Ar and Ta at 400 eV": 5.606, "Ar and Ta_pv at 400 eV": 5.52, "Ar_GW and Ta_sv_GW at 900 eV": 5.471}, "error_in_%": {"Ar and Ta at 400 eV": 4.0, "Ar and Ta_pv at 400 eV": 2.4, "Ar_GW and Ta_sv_GW at 900 eV": 1.5}}, {"distance_Å": 2.0, "all_electrons_eV": 2.341, "VASP_eV": {"Ar and Ta at 400 eV": 2.423, "Ar and Ta_pv at 400 eV": 2.399, "Ar_GW and Ta_sv_GW at 900 eV": 2.355}}, {"distance_Å": 2.2, "all_electrons_eV": 1.059, "VASP_eV": {"Ar and Ta at 400 eV": 1.068, "Ar and Ta_pv at 400 eV": 1.093, "Ar_GW and Ta_sv_GW at 900 eV": 1.057}}]}, "notes_on_the_results": {"doubts": ["CCSD(T) gave no result at 0.4 Å, as it or its Hartree–Fock run didn't converge, or its frozen orbitals had no gap above them in the smaller basis."]}, "run_times": ["a free atom's levels in PySCF, in r²SCAN and then Hartree–Fock, to choose its frozen core, 2 runs (1 atoms): 3 to 37 s each on 16 vCPUs (AMD EPYC).", "all-electron runs of a free atom in PySCF: a search of its configurations in r²SCAN, and then LDA, PBE0, ωB97M-V, Hartree–Fock, MP2 and CCSD(T), 2 runs (1 atoms): 6 to 904 s each on 16 vCPUs (AMD EPYC, Intel Xeon).", "all-electron runs of the pair at each distance in PySCF: a search of its configurations in r²SCAN, and then LDA, PBE0, ωB97M-V, Hartree–Fock, MP2 and CCSD(T) (2 atoms): 10,071 s on 32 vCPUs (AMD EPYC).", "a search of the pair's configurations, in all-electron Hartree–Fock in PySCF (2 atoms): 4,672 s on 16 vCPUs (AMD EPYC).", "all-electron runs of a free atom in PySCF, from each high-spin filling of its s and d orbitals: r²SCAN, LDA, PBE0, ωB97M-V, Hartree–Fock, MP2 and CCSD(T) (1 atoms): 294 s on 16 vCPUs (AMD EPYC).", "all-electron r²SCAN single points without spin in PySCF, of the pair and its atoms (2 atoms): 130 s on 16 vCPUs (AMD EPYC)."]}